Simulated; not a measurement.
{"formula": "C9H6Cl2N2S", "space_group": "P2_1/c", "property": "electric field gradients and quadrupole couplings", "method": {"name": "r²SCAN+rVV10", "program": "dft", "known_error": "In our tests on 74 crystals, 83 quadrupole couplings of various elements lay typically 10% from the measured ones, and within 25% four times in five, though small ones can be far off."}, "notes": ["The gradients are for atoms at rest. Vzz is the tensor's principal value of largest size. A coupling is the size of eQVzz/h, for the isotope's tabulated quadrupole moment Q (Stone, IAEA, INDC(NDS)-0833, 2021). A site's number counts its element's sites in the structure's order.", "Our tests had no ²H, and no ¹⁴N in a molecule. Where water or a CH₃, NH₃ or NH₄ group turns, a measured coupling is an average, and can be far smaller.", "The remaining notes are on the crystal's structure and ground state.", "In a crystal of molecules, the gap in r²SCAN+rVV10 was typically 35 to 45% narrower than by G₀W₀ in our tests."], "caution": "Some of these results are doubtful; see the notes after them.", "structure": {"cell": {"a": 12.903, "b": 9.922, "c": 7.487, "beta": 91.96}, "sites": [["C", "4e", 0.0207, 0.1981, 0.1015], ["C", "4e", 0.0593, 0.6201, 0.3467], ["C", "4e", 0.097, 0.6404, 0.8862], ["C", "4e", 0.2393, 0.0211, 0.38], ["C", "4e", 0.2821, 0.506, 0.7146], ["C", "4e", 0.301, 0.0911, 0.5069], ["C", "4e", 0.3819, 0.0338, 0.1766], ["C", "4e", 0.4009, 0.132, 0.4715], ["C", "4e", 0.4404, 0.1028, 0.3061], ["H", "4e", 0.0596, 0.5145, 0.3125], ["H", "4e", 0.0984, 0.1616, 0.08], ["H", "4e", 0.0917, 0.05, 0.4857], ["H", "4e", 0.2352, 0.5578, 0.6131], ["H", "4e", 0.4124, 0.0128, 0.0467], ["H", "4e", 0.4477, 0.1837, 0.5723], ["N", "4e", -0.0004, 0.6672, 0.919], ["N", "4e", 0.1388, 0.5172, 0.9184], ["S", "4e", 0.1677, 0.7192, 0.3193], ["Cl", "4e", 0.2538, 0.1254, 0.7159], ["Cl", "4e", 0.4349, 0.6566, 0.2381]], "relaxed_in": "r²SCAN+rVV10", "starting_structure": "a measured one from the Crystallography Open Database"}, "values": {"sites": {"C1": {"Vzz_1e21_V_per_m2": -2.02, "asymmetry": 0.55}, "C2": {"Vzz_1e21_V_per_m2": 2.13, "asymmetry": 0.98}, "C3": {"Vzz_1e21_V_per_m2": -1.29, "asymmetry": 0.34}, "C4": {"Vzz_1e21_V_per_m2": -2.19, "asymmetry": 0.1}, "C5": {"Vzz_1e21_V_per_m2": 2.49, "asymmetry": 0.19}, "C6": {"Vzz_1e21_V_per_m2": 3.14, "asymmetry": 0.99}, "C7": {"Vzz_1e21_V_per_m2": 2.49, "asymmetry": 0.21}, "C8": {"Vzz_1e21_V_per_m2": 2.22, "asymmetry": 0.29}, "C9": {"Vzz_1e21_V_per_m2": -3.3, "asymmetry": 0.85}, "H1": {"Vzz_1e21_V_per_m2": 2.94, "asymmetry": 0.09, "isotope": "2H", "quadrupole_coupling_size_MHz": 0.203, "highest_NQR_line_MHz": 0.157}, "H2": {"Vzz_1e21_V_per_m2": 2.91, "asymmetry": 0.08, "isotope": "2H", "quadrupole_coupling_size_MHz": 0.201, "highest_NQR_line_MHz": 0.155}, "H3": {"Vzz_1e21_V_per_m2": 2.34, "asymmetry": 0.29, "isotope": "2H", "quadrupole_coupling_size_MHz": 0.162, "highest_NQR_line_MHz": 0.133}, "H4": {"Vzz_1e21_V_per_m2": 2.82, "asymmetry": 0.07, "isotope": "2H", "quadrupole_coupling_size_MHz": 0.195, "highest_NQR_line_MHz": 0.15}, "H5": {"Vzz_1e21_V_per_m2": 2.88, "asymmetry": 0.07, "isotope": "2H", "quadrupole_coupling_size_MHz": 0.199, "highest_NQR_line_MHz": 0.153}, "H6": {"Vzz_1e21_V_per_m2": 2.86, "asymmetry": 0.07, "isotope": "2H", "quadrupole_coupling_size_MHz": 0.198, "highest_NQR_line_MHz": 0.152}, "N1": {"Vzz_1e21_V_per_m2": -5.93, "asymmetry": 0.64, "isotope": "14N", "quadrupole_coupling_size_MHz": 2.93, "highest_NQR_line_MHz": 2.67}, "N2": {"Vzz_1e21_V_per_m2": -8.84, "asymmetry": 0.46, "isotope": "14N", "quadrupole_coupling_size_MHz": 4.37, "highest_NQR_line_MHz": 3.78}, "S": {"Vzz_1e21_V_per_m2": 17.4, "asymmetry": 0.75, "isotope": "33S", "quadrupole_coupling_size_MHz": 29.2, "highest_NQR_line_MHz": 15.9}, "Cl1": {"Vzz_1e21_V_per_m2": 35.6, "asymmetry": 0.14, "Vzz_axis": "towards a neighbouring C", "isotope": "35Cl", "quadrupole_coupling_size_MHz": 70.4, "highest_NQR_line_MHz": 35.3}, "Cl2": {"Vzz_1e21_V_per_m2": 35.2, "asymmetry": 0.1, "Vzz_axis": "towards a neighbouring C", "isotope": "35Cl", "quadrupole_coupling_size_MHz": 69.6, "highest_NQR_line_MHz": 34.8}}}, "ground_state": {"method": "r²SCAN+rVV10", "program": "dft", "energy_above_hull_meV_per_atom": 315, "magnetic_order": "none"}, "notes_on_the_results": {"notes": ["By Löwdin's projections, Cl1's p orbital along the axis of Vzz holds 1.27 electrons, and the two across it 1.93 each on average; Cl2's p orbital along the axis of Vzz holds 1.27 electrons, and the two across it 1.94 each on average. These counts move charge from anions to cations, so they compare only between sites with like neighbours, and to about 0.03 electron. In our tests such counts followed large changes of a gradient, but not always those of about 10%.", "Where the asymmetry is near 1, Vzz's sign and axis say little.", "The remaining notes are on the crystal's structure and ground state.", "Its volume ends 6% smaller than in the measured structure from which it began. The calculation leaves out thermal and zero-point expansion."]}, "run_times": {"this_property": ["r²SCAN+rVV10 single point with electric field gradients (80 atoms, 40 k-points): 40 s on 16 vCPUs (Intel Xeon).", "r²SCAN+rVV10 single point (80 atoms, 40 k-points): 72 s on 16 vCPUs (Intel Xeon).", "Together these used 30 vCPU-minutes."]}}